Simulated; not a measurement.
{"what": "The least recoil energy that knocks Al off a surface, as in sputtering and in the ion step of plasma atomic layer etching", "surface": "bare α-Al₂O₃(0001)", "kick": "It's given to the Al atom, 25° from the outward normal, towards one azimuth that was drawn at random from those with no atom straight ahead.", "series": "Other records change the material, its ending, the modifier, its coverage, the kicked atoms or the angle.", "method": "Born–Oppenheimer molecular dynamics in plane-wave PAW DFT, with r²SCAN in VASP, a cutoff of 400 eV and no dipole correction. It has Γ alone, Gaussian smearing of 0.08 eV, whose free energy it follows, and the PAW files Al and O.", "search": "The kicked atoms are given one common velocity, and the rest start still, at 0 K. Velocity Verlet moves them on VASP's forces, with no thermostat and a time step that keeps each move under about 0.1 Å. As bonds stretch, the electrons are solved again from spin-polarised starts, and a lower state is taken. A trial near the threshold then goes back to about where that state became the lower. The energy that it still gains is added to the outward motion of the kicked atoms and their ligands. A trial ends once the leading atom has turned back, or has come clear, with whatever it carries, by 2.5 Å more than the covalent radii's sum and at least 4 Å, or by 0.8 Å less once it's over the whole slab and pulled by under 0.2 eV/Å. One that does neither in 1.6 ps or 700 steps, or that nears the slab's next image, counts as not leaving. One that is clear counts as leaving if it has energy to spare. That is its kinetic energy along the normal, less the binding that remains and the numerical drift of the total energy, of which a hot molecule, or one with atoms that weren't kicked, is charged only its rise's share. The binding comes from the slab and the fragment calculated apart, each neutral and as it stands. Kicks are tried until one that takes it off and one that doesn't lie within 6%. That assumes that a stronger kick never does less, which can fail where the atom runs into others or can take them with it. Where that seemed likely, a weaker kick was tried too.", "limits": "This is one site and one direction, and counts only the first flight. What leaves is taken to be neutral, and the electrons stay in their lowest state that was found. Their total spin is free to change, which a real flight may be too quick for, and would then cost more. There are no vibrations, which would spread the threshold, and no spin–orbit coupling, which would lower it for a heavy open-shell atom. It isn't the ion energy at which sputtering begins, since an ion passes on only part of its energy, and that has to be turned outwards.", "check_against_measurements": "Three thresholds in r²SCAN were checked against electron-beam damage. A threshold's largest part is the energy to free an atom, which was checked by 24 elements' cohesive energies, without zero-point or spin–orbit terms. In r²SCAN those are a mean of 0.36 eV (6%) off, and the differences between elements 0.51 eV (25%), of which 94% have the right sign. The three thresholds meet the marks that were set beforehand, and those differences miss theirs, of 20%. Neither check has a surface of this sort, so it's unchecked.", "slab": "Al₅₆O₈₄, over 137 Å². The slab was cut from the bulk crystal, with 4 Al–O₃–Al layers, of which the lowest is held. Its back is bare and relaxed. Its lattice is r²SCAN+rVV10's, from our DFT code. Its free atoms were relaxed in r²SCAN in VASP, to a largest force of 0.03 eV/Å.", "threshold_in_r²SCAN": {"eV": 18.0, "between_eV": [17.46, 18.42], "found": "where the spare energy vanishes, by interpolation", "the_Al_leaves_just_above_it_as": "Al", "ratio_to_the_frozen_removal_energy": 1.26, "note": "After a kick of 17.46 eV, Al comes clear, but too slowly along the normal to get away. It then still has 1.1 eV of sideways motion, and wasn't followed further, so it might bounce off, and a kick under this threshold remove it in the end."}, "doubts": ["Some of these results are doubtful; see the notes after them."], "the_kicked_atoms": {"about": "In r²SCAN, before the kick. Bonds are judged by distance, up to 1.25 times the covalent radii's sum, but none is counted between a compound's cations, and only one for an H on a non-metal. Bader's charges scatter by about 0.1 e between like atoms.", "kicked_mass_Da": 27.0, "depth_of_the_Al_under_the_highest_atom_Å": 0.0, "bonds_to_the_rest_Å": {"Al–O": [1.69, 1.69, 1.69]}, "Bader_charges_e": {"the_kicked_Al": 2.44, "mean_of_the_atoms_that_hold_it": {"O": -1.64}}, "the_slab's_gap_on_these_k_points_eV": 5.41}, "frozen_removal_energy": {"about": "The energy to take the kicked atoms far away with every atom frozen, theirs and the slab's, as single points on the r²SCAN structure. The slab and the free atoms are each neutral, and each the lowest that a few starting spins led to. The other methods start from r²SCAN's electronic states, and only rVV10 has long-range dispersion. Nothing relaxes, so it's more than a desorption energy.", "eV": {"r²SCAN": 14.37, "r²SCAN+rVV10": 14.54, "PBEsol": 14.7, "RPBE": 13.05, "HSE06": 14.15}, "the_methods": "agree that it costs energy", "spread_eV": 1.65, "spread_%_of_r²SCAN's": 11.5, "moments_in_r²SCAN_μB": {"free Al": 1, "the slab that is left": 3.0}}, "trials_in_r²SCAN": [{"kick_eV": 17.46, "outcome": "Al comes clear, but would fall back", "after_fs": 85, "steps_calculated": 57, "highest_rise_Å": 4.2, "kinetic_energy_along_the_normal_eV": 0.74, "binding_that_remains_eV": 1.27, "spare_eV": -0.46, "gained_by_changes_of_spin_state_eV": 0.02, "drift_of_the_total_energy_%_of_the_kick": -0.4}, {"kick_eV": 18.42, "outcome": "Al leaves", "after_fs": 72, "steps_calculated": 56, "highest_rise_Å": 4.3, "kinetic_energy_along_the_normal_eV": 1.8, "binding_that_remains_eV": 1.31, "spare_eV": 0.3, "gained_by_changes_of_spin_state_eV": 0.05, "drift_of_the_total_energy_%_of_the_kick": 1.0}, {"kick_eV": 19.43, "outcome": "Al leaves", "after_fs": 65, "steps_calculated": 55, "highest_rise_Å": 4.28, "kinetic_energy_along_the_normal_eV": 2.6, "binding_that_remains_eV": 1.45, "spare_eV": 1.12, "gained_by_changes_of_spin_state_eV": 0.06, "drift_of_the_total_energy_%_of_the_kick": 0.2}, {"kick_eV": 22.52, "outcome": "Al leaves", "after_fs": 54, "steps_calculated": 55, "highest_rise_Å": 4.37, "kinetic_energy_along_the_normal_eV": 5.25, "binding_that_remains_eV": 1.4, "spare_eV": 3.87, "gained_by_changes_of_spin_state_eV": 0.03, "drift_of_the_total_energy_%_of_the_kick": -0.1}], "the_slowest_flight_that_left": {"about": "In r²SCAN, after the kick of 18.42 eV. The rise, the kinetic energy and the pull are along the normal, for the centre of mass of the kicked atoms with any ligands that hung on them, less any that have broken away. Their moment is that within the PAW spheres, which hold only part of it.", "columns": ["fs", "rise_Å", "kinetic_energy_eV", "the_cell's_potential_energy_eV", "pull_back_eV_per_Å", "moment_μB"], "rows": [[5.58, 0.57, 14.01, 1.94, 4.34, 0.0], [10.81, 1.07, 11.11, 5.19, 5.8, 0.19], [16.75, 1.56, 8.08, 7.98, 6.84, 0.21], [23.59, 2.04, 5.98, 10.05, 2.99, 0.0], [31.2, 2.51, 4.59, 11.64, 2.86, 0.0], [41.18, 3.03, 3.27, 12.96, 2.1, 0.0], [52.48, 3.54, 2.43, 13.86, 1.27, 0.0], [64.92, 4.02, 1.95, 14.38, 0.68, 0.03]], "hardest_pull_eV_per_Å": 6.97, "at_a_rise_of_Å": 0.9, "as_Al_comes_clear": {"angle_from_the_normal_deg": 41, "kinetic_energy_of_its_sideways_motion_eV": 1.33, "kinetic_energy_of_the_slab_eV": 1.03, "largest_move_of_an_atom_of_the_slab_Å": 0.29}}, "least_energy_of_a_particle_that_could_give_the_kick": {"about": "By the kinematics of one elastic head-on collision, from the r²SCAN threshold. They hold only for one direct hit from behind the atom, as by an electron that has crossed a thin foil, and aren't thresholds for a plasma's ions.", "an_ion_eV": {"He": 40.1, "Ne": 18.4, "Ar": 18.7, "Kr": 24.5, "Xe": 31.9}, "an_electron_keV": 187.0}, "tests_of_the_method": {"The frozen removal energy in r²SCAN on a shifted 2×2 mesh": {"eV": 14.37, "difference_eV": 0.0, "difference_%": 0.0}}, "structure": {"about": "In Å, with atoms counted from 0.", "cell": [[12.576, 0.0, 0.0], [-6.288, 10.891, 0.0], [0.0, 0.0, 20.8]], "symbols": ["Al", "Al", "Al", "Al", "Al", "Al", "Al", "O", "O", "O", "O", "O", "O", "O", "O", "O", "O", "O", "O", "O", "O", "O", "O", "O", "O", "O", "O", "O", "Al", "Al", "Al", "Al", "Al", "Al", "Al", "Al", "Al", "Al", "Al", "Al", "Al", "Al", "O", "O", "O", "O", "O", "O", "O", "O", "O", "O", "O", "O", "O", "O", "O", "O", "O", "O", "O", "O", "O", "Al", "Al", "Al", "Al", "Al", "Al", "Al", "Al", "Al", "Al", "Al", "Al", "Al", "Al", "O", "O", "O", "O", "O", "O", "O", "O", "O", "O", "O", "O", "O", "O", "O", "O", "O", "O", "O", "O", "O", "Al", "Al", "Al", "Al", "Al", "Al", "Al", "Al", "Al", "Al", "Al", "Al", "Al", "Al", "O", "O", "O", "O", "O", "O", "O", "O", "O", "O", "O", "O", "O", "O", "O", "O", "O", "O", "O", "O", "O", "Al", "Al", "Al", "Al", "Al", "Al", "Al"], "positions": [[0.001, 0.0, 2.0], [-0.897, 4.668, 2.0], [-1.796, 9.335, 2.0], [3.594, 3.112, 2.0], [2.696, 7.78, 2.0], [8.085, 1.556, 2.0], [7.187, 6.224, 2.0], [-3.37, 9.925, 2.137], [2.019, 3.702, 2.137], [1.121, 8.369, 2.137], [6.511, 2.146, 2.137], [5.612, 6.814, 2.137], [11.002, 0.59, 2.137], [-2.472, 5.258, 2.137], [3.871, 1.453, 2.137], [2.972, 6.121, 2.137], [2.074, 10.788, 2.137], [7.464, 4.565, 2.137], [6.565, 9.233, 2.137], [-0.621, 3.009, 2.137], [-1.519, 7.677, 2.137], [1.299, 1.069, 2.137], [0.401, 5.737, 2.137], [-0.498, 10.404, 2.137], [4.892, 4.181, 2.137], [3.994, 8.848, 2.137], [9.383, 2.625, 2.137], [-4.091, 7.293, 2.137], [0.899, 2.594, 3.002], [0.001, 7.261, 3.002], [5.39, 1.038, 3.002], [4.492, 5.705, 3.002], [3.594, 10.373, 3.002], [8.984, 4.149, 3.002], [-4.49, 8.817, 3.002], [2.696, 0.519, 3.282], [1.797, 5.187, 3.282], [0.899, 9.854, 3.282], [6.289, 3.631, 3.282], [5.391, 8.298, 3.282], [10.78, 2.075, 3.282], [-2.694, 6.742, 3.282], [0.611, 4.045, 4.281], [-0.287, 8.713, 4.281], [5.102, 2.49, 4.281], [4.204, 7.157, 4.281], [9.594, 0.934, 4.281], [8.696, 5.601, 4.281], [-4.778, 10.269, 4.281], [-0.214, 1.618, 4.281], [-1.112, 6.286, 4.281], [4.277, 0.062, 4.281], [3.379, 4.73, 4.281], [2.481, 9.397, 4.281], [7.87, 3.174, 4.281], [6.972, 7.842, 4.281], [2.301, 2.117, 4.281], [1.402, 6.784, 4.281], [6.792, 0.561, 4.281], [5.894, 5.229, 4.281], [4.995, 9.896, 4.281], [10.385, 3.673, 4.281], [-3.089, 8.34, 4.281], [0.001, 0.0, 5.177], [-0.897, 4.668, 5.177], [-1.795, 9.335, 5.177], [3.594, 3.112, 5.177], [2.695, 7.78, 5.177], [8.085, 1.557, 5.177], [7.187, 6.224, 5.177], [0.899, 2.593, 5.583], [0.001, 7.261, 5.583], [5.39, 1.038, 5.583], [4.493, 5.705, 5.582], [3.594, 10.373, 5.582], [8.984, 4.15, 5.582], [-4.49, 8.817, 5.583], [-0.61, 3.216, 6.478], [-1.508, 7.884, 6.478], [3.882, 1.66, 6.478], [2.984, 6.328, 6.478], [8.373, 0.104, 6.478], [7.475, 4.772, 6.478], [6.577, 9.44, 6.478], [1.114, 0.976, 6.478], [0.216, 5.643, 6.478], [-0.682, 10.311, 6.478], [4.708, 4.088, 6.478], [3.809, 8.755, 6.478], [9.199, 2.532, 6.478], [8.301, 7.199, 6.479], [-3.197, 9.812, 6.479], [2.193, 3.589, 6.478], [1.294, 8.256, 6.478], [6.684, 2.033, 6.478], [5.786, 6.701, 6.478], [11.175, 0.477, 6.479], [-2.299, 5.145, 6.478], [2.696, 0.519, 7.478], [1.798, 5.187, 7.477], [0.899, 9.854, 7.477], [6.289, 3.631, 7.478], [5.391, 8.298, 7.478], [10.78, 2.075, 7.477], [-2.694, 6.742, 7.478], [0.001, 0.001, 7.759], [-0.897, 4.668, 7.758], [-1.796, 9.336, 7.759], [3.594, 3.112, 7.758], [2.696, 7.78, 7.758], [8.085, 1.556, 7.758], [7.187, 6.224, 7.759], [2.474, 2.004, 8.623], [1.576, 6.671, 8.622], [6.965, 0.448, 8.623], [6.067, 5.116, 8.623], [5.169, 9.783, 8.623], [-2.017, 3.56, 8.622], [-2.915, 8.227, 8.623], [-4.767, 10.476, 8.623], [0.622, 4.252, 8.622], [-0.276, 8.92, 8.623], [5.114, 2.697, 8.622], [4.215, 7.364, 8.622], [9.605, 1.141, 8.622], [8.707, 5.808, 8.623], [-2.195, 10.86, 8.623], [3.194, 4.636, 8.622], [2.296, 9.304, 8.622], [7.686, 3.081, 8.622], [6.787, 7.748, 8.623], [-0.399, 1.525, 8.623], [-1.297, 6.192, 8.623], [0.899, 2.594, 8.765], [0.001, 7.261, 8.764], [5.391, 1.038, 8.763], [4.492, 5.705, 8.763], [3.593, 10.373, 8.76], [8.984, 4.15, 8.764], [-4.49, 8.817, 8.762]], "held_atoms": [0, 1, 2, 3, 4, 5, 6, 7, 8, 9, 10, 11, 12, 13, 14, 15, 16, 17, 18, 19, 20, 21, 22, 23, 24, 25, 26, 27, 28, 29, 30, 31, 32, 33, 34], "kicked_atoms": [133], "direction_of_the_kick": [0.411, 0.099, 0.906], "moves_of_over_0.2_Å_by_the_end_of_the_trial_at_18.42_eV": {"Al 106": [0.13, -0.14, 0.2], "Al 108": [-0.1, 0.01, 0.2], "O 112": [0.01, -0.06, 0.29], "O 120": [0.2, 0.01, 0.13], "Al 133": [2.36, 0.79, 4.3]}}, "notes_on_the_results": {"doubts": ["At 18.42 eV, Al came clear with no moment, though it has an odd number of electrons when neutral. So it's probably an ion there, and the binding that remains, 1.31 eV (7% of the kick), includes the cost of making it neutral. As an ion, it may leave after a weaker kick."]}, "run_times": ["r²SCAN relaxation in VASP (140 atoms): 306 s on 32 vCPUs (AMD EPYC).", "single point in VASP (r²SCAN), 8 runs (139 to 140 atoms): 142 to 742 s each on 32 vCPUs (AMD EPYC, Intel Xeon).", "single points of a free atom or molecule in VASP, in several spin states (r²SCAN) (1 atoms): 30 s on 16 vCPUs (AMD EPYC).", "a leg of a r²SCAN trajectory in VASP, 9 runs (140 atoms): 788 to 5,014 s each on 32 vCPUs (AMD EPYC, Intel Xeon).", "single points in VASP (r²SCAN, r²SCAN+rVV10, PBEsol, RPBE), 2 runs (139 to 140 atoms): 167 to 322 s each on 32 vCPUs (AMD EPYC).", "single points of a free atom or molecule in VASP, in several spin states (r²SCAN, r²SCAN+rVV10, PBEsol, RPBE) (1 atoms): 40 s on 16 vCPUs (AMD EPYC).", "r²SCAN single point in VASP, with Bader's charges by critic2 (140 atoms): 178 s on 32 vCPUs (AMD EPYC).", "single points in VASP (r²SCAN, HSE06), 2 runs (139 to 140 atoms): 819 to 1,055 s each on 32 vCPUs (AMD EPYC).", "single points of a free atom or molecule in VASP, in several spin states (r²SCAN, HSE06) (1 atoms): 40 s on 16 vCPUs (AMD EPYC)."]}